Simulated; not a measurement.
{"formula": "CdCl6", "space_group": "P-1", "property": "effective masses", "method": {"name": "r²SCAN+rVV10 without spin–orbit coupling or phonons, as the bare bands' conductivity masses, averaged over each edge's carriers at 300 K", "program": "The DFT code and BoltzTraP2 26.3.1", "known_error": "We have no test on bands as narrow as its holes', whose masses depend strongly on the functional, and whose real carriers often hop as small polarons, while in our tests the electrons' masses of 12 semiconductors were 8% off HSE06's."}, "notes": ["A carrier's mass is the harmonic mean over directions.", "The distance to the next band is the least at one k-point, among the states within 0.1 eV of the edge.", "Values are capped at 50 mₑ. A heavier mass is only rough, and the interpolation's noise can make it far too light.", "Coordinates of k are in the reciprocal axes of the conventional cell.", "The remaining notes are on the crystal's structure and ground state.", "The gap of a halide in r²SCAN+rVV10 is typically 25 to 35% too narrow, by our tests."], "caution": "Some of these results are doubtful; see the notes after them.", "structure": {"cell": {"a": 3.737, "b": 7.474, "c": 7.104, "alpha": 112.8, "beta": 92.37, "gamma": 96.59}, "sites": [["Cd", "1a", 0, 0, 0], ["Cl", "2i", 0.1049, 0.4327, 0.7428], ["Cl", "2i", 0.168, 0.8261, 0.2762], ["Cl", "2i", 0.4406, 0.8001, 0.76]], "relaxed_in": "r²SCAN+rVV10", "starting_structure": "a calculated one from the Open Quantum Materials Database"}, "values": {"electron_mass_mₑ": 0.75, "electron_masses_by_direction_mₑ": {"along [110]": 0.26, "at 23° from a": 16, "at 5° from the normal to the ab plane": "over 50"}, "electron_density_of_states_mass_mₑ": 4.9, "effective_density_of_conduction_states_at_300_K_per_cm3": 2.7e+20, "conduction_bottom_at": "zone-boundary point k = (0.5, 0, −0.5)", "distance_to_the_next_conduction_band_eV": 0.02, "hole_mass_mₑ": 4.7, "hole_masses_by_direction_mₑ": {"at 16° from [11−1]": 2.7, "at 10° from [1−1−1]": 4.9, "at 27° from [101]": 16}, "hole_density_of_states_mass_mₑ": 9.9, "effective_density_of_valence_states_at_300_K_per_cm3": 7.8e+20, "valence_top_at": "near k = (0.17, 0.27, −0.2)", "distance_to_the_next_valence_band_eV": 0.02}, "ground_state": {"method": "r²SCAN+rVV10", "program": "dft", "energy_above_hull_meV_per_atom": 54, "magnetic_order": "none"}, "notes_on_the_results": {"notes": ["Electrons, whose edge lies at the zone-boundary point k = (0.5, 0, −0.5): 0.26 mₑ along [110], 15.6 at 23° from a and 55 at 5° from the normal to the ab plane, with a harmonic mean of 0.75. Their density-of-states mass, with all bands and valleys, is 4.90 mₑ. At the edge's own wavevector, the next band lies 0.09 eV higher. Among the states within 0.1 eV of the edge, that vertical distance falls to about 0.02 eV.", "HSE06 puts the valence top at zone-boundary point k = (0, 0.5, −0.5), so the holes' masses may differ from these."]}, "run_times": {"this_property": ["r²SCAN+rVV10 single point with band energies, 5 runs (7 atoms, 54 k-points): from 4 s (bands at 151 k-points) to 10 s (bands at 320 k-points) on 16 vCPUs (Intel Xeon), summing to 35 s.", "r²SCAN+rVV10 single point with band energies (7 atoms, 54 k-points, bands at 1 k-point): 8 s on 4 vCPUs (Intel Xeon).", "BoltzTraP2, band interpolation and Boltzmann transport (7 atoms, 7 bands, 685 irreducible k-points): 12 s on 4 vCPUs (AMD EPYC).", "Together these used 11 vCPU-minutes."]}}